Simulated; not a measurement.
{"property": "XPS core-level shifts at a defect", "host": "wurtzite GaN", "formula": "GaN", "space_group": "P6_3mc", "defect": "Nb on a site of Ga", "symbol": "Nb_Ga(+2)", "charge": 2, "series": ["Core-level shifts of the host's atoms around a guest on a site of Ga in wurtzite GaN"], "method": "Every value is calculated by DFT, and not measured, in the plane-wave PAW program VASP 6.6.1. The cell has 156 sites, on a lattice from r²SCAN in our DFT code, with one mean-value k-point, a cutoff of 410 eV, a finer grid for the density than usual and the PAW files Ga_d_GW, N and Nb_sv. The start is the lowest state of this charge in an earlier search of many sites, shapes and spins, in r²SCAN and HSE06. Its relaxation is in the meta-GGA r²SCAN, as a closed shell. That state's bonds, charges and core levels are used to choose at most three atoms, within 5.5 Å of the defect. On that structure, r²SCAN, the screened hybrid HSE06 and the GGA PBEsol give each one's binding energy as the difference of two total energies (ΔSCF), without and with a whole core hole. Its electron leaves the cell, the valence electrons relax, and the atoms and the other core electrons are held. The hole has no spin, and there is no spin–orbit coupling. Such an energy holds a constant of the PAW file, so only its shift is given, from a reference in the same supercell. Our own code aligns each cell with the perfect one by its far atoms' core levels, and takes out the potential of a charged defect's images, as Kumagai and Oba's point charges (Phys. Rev. B 89, 195205) in the crystal's calculated static permittivity. Bader charges are from critic2, with the smooth valence density summed in the whole density's basins, so they can differ from all-electron ones. The warm-ups start from neutral atoms' density, which in a charged cell draws a harmless warning from VASP's mixer (BRMIX).", "definitions": "A positive shift is to a higher binding energy. It's that between two peaks of one sample, with one Fermi level, in the limit of few defects. A defect that moves the Fermi level also moves all the peaks together, which isn't counted. A charged defect's own potential is counted, with no screening by free carriers or by a nearby defect of the other sign. The initial-state part is from the Kohn–Sham core level in the ground state, and the screening part is the rest, which is negative where the electrons screen the hole better than at the reference. The final state is the one that an SCF with a closed shell reached, and there are no satellites, widths or intensities. Few atoms lie beside a dilute defect, so a shift doesn't show that its peak could be seen. A small v is a vacancy.", "lab_check": "This method missed its lab check, whose mark was a mean miss of 25%. On 36 shifts of a host's atom with one or two known bonds changed, r²SCAN's mean miss was 0.63 eV, or 56% of the measured shifts' mean size (59% in HSE06 and 52% in PBEsol). Of the 34 that were measured at 0.3 eV or more, it gave 33 the right sign and 1 almost no shift, but it gave the smaller shift of Si–H in silicon the wrong sign. All are lines of O, C, Si, Ge or As, so no metal's line was checked, and none was measured at a lone defect in a bulk crystal. They are of the same bond at a surface, at an interface or in a film, where its strain, screening and charge differ. Our shift was too large in 13 of the 14 where our defect was charged (mostly O–H), and too small in 15 of the 22 where it was neutral. On 6 shifts between two forms of a guest, mostly in heavily doped or implanted samples, r²SCAN's mean miss was 2.55 eV (89%), with every sign right. Most of that miss is from two shifts in SiO₂ between forms of opposite charge, which it made about 2.5 times too large.", "known_error": "In our tests in r²SCAN, a cell about twice as large moved 35 shifts at 16 charged defects by a mean 0.02 eV (1.5% of their mean size) and at most 0.08, and 12 shifts at 6 neutral ones by a mean 0.04 eV (6%) and at most 0.15, at a deep defect in silicon. A cutoff of 600 eV with harder PAW files for the light elements moved 20 shifts by a mean 0.01 eV (0.7%). Like atoms' core levels in the perfect cells differ by up to 0.04 eV, and mostly by under 0.01, so a shift of under 0.1 eV means little. Searching 47 defects again, with three times the random moves, found a state that was over 0.1 eV lower at 5 of their 154 stable charges (3%), all in oxides.", "notes": ["Nb's own line isn't given, as this defect is the reference for Nb's other forms in this crystal."], "lines": [{"line": "N 1s", "atom": "N3", "which": "the N whose bonds the defect changes most, or one of several such, which is on or near a site of its own, 1.9 Å from the nearest part of the defect", "neighbours_in_r²SCAN": "1 Nb at 1.95 Å and 3 Ga at 2.03 Å", "Bader_charge_in_r²SCAN_e": -1.57, "against": "the line of N in the perfect crystal", "note": "With the hole the far atoms feel only part of the charge that they do of a hole in the perfect crystal (72% in PBEsol). So some charge may have fallen towards that hole, or another final state may lie close by, and this shift is less sure.", "shift_eV": {"r²SCAN": 1.24, "HSE06": 1.3, "PBEsol": 1.18}, "agreement_between_methods": "The three methods agree on the sign. They span 0.12 eV, or 10% of their mean size.", "parts_in_r²SCAN_eV": {"initial_state": 1.39, "screening": -0.15}, "alignment_and_images_included_in_r²SCAN_eV": 0.72, "reference_sites_in_r²SCAN": [{"neighbours": "4 Ga at 1.95 Å", "Bader_charge_e": -1.61}]}, {"line": "Ga 2p", "atom": "Ga18", "which": "of the Ga at and around the defect, the one with the largest initial-state shift, which is on or near a site of its own, 3.3 Å from the nearest part of the defect", "neighbours_in_r²SCAN": "4 N at 1.92 to 2.03 Å", "Bader_charge_in_r²SCAN_e": 1.62, "against": "the line of Ga in the perfect crystal", "shift_eV": {"r²SCAN": 0.93, "HSE06": 0.96, "PBEsol": 0.91}, "agreement_between_methods": "The three methods agree on the sign. They span 0.05 eV, or 5% of their mean size.", "parts_in_r²SCAN_eV": {"initial_state": 0.96, "screening": -0.03}, "alignment_and_images_included_in_r²SCAN_eV": 0.69, "reference_sites_in_r²SCAN": [{"neighbours": "4 N at 1.95 Å", "Bader_charge_e": 1.61}]}], "structure_in_r²SCAN": {"shape": "One Nb lies on a 4-fold site of Ga, with 4 N at 1.95 Å.", "largest_force_eV_per_Å": 0.02, "nearest_and_most_shifted_atoms": {"columns": "atom, x, y and z (Å from the defect's middle), Bader charge (e), and initial-state shift (eV; Ga 2p and N 1s) from its own site in the perfect crystal, or for one of the defect's own atoms from its reference", "rows": ["Nb1 0.000 0.000 0.000 +2.33 –", "N2 -0.001 1.852 -0.604 -1.57 +1.32", "N3 0.000 0.000 1.948 -1.57 +1.39", "N4 1.605 -0.925 -0.604 -1.57 +1.32", "N5 -1.605 -0.924 -0.604 -1.57 +1.32", "N6 0.001 0.000 -3.166 -1.62 +0.91", "Ga7 0.000 1.868 -2.628 +1.62 +0.94", "Ga8 1.617 -0.934 -2.629 +1.62 +0.94", "Ga9 -1.618 -0.933 -2.629 +1.62 +0.94", "Ga10 -1.608 -2.827 0.051 +1.62 +0.94", "Ga11 1.647 2.805 0.050 +1.62 +0.93", "Ga12 1.609 -2.828 0.051 +1.62 +0.94", "Ga13 3.255 0.023 0.050 +1.62 +0.93", "Ga14 -1.646 2.808 0.051 +1.62 +0.94", "Ga15 -3.255 0.023 0.051 +1.62 +0.93", "Ga16 -1.645 -0.948 2.653 +1.62 +0.96", "Ga17 0.001 1.898 2.654 +1.62 +0.96", "Ga18 1.645 -0.948 2.655 +1.62 +0.96"]}, "primitive_cell_Å": ["3.1839 0.0000 0.0000", "-1.5920 2.7574 0.0000", "0.0000 0.0000 5.1846"], "supercell_matrix": [[3, -1, 1], [-2, -3, 2], [1, -2, -2]], "nearest_image_Å": 12.6}, "run_times": ["r²SCAN relaxation in VASP, with core levels and a triplet's single point (156 atoms): 1,474 s on 16 vCPUs (AMD EPYC).", "r²SCAN relaxation of the perfect cell in VASP, with core levels (156 atoms): 701 s on 16 vCPUs (AMD EPYC).", "r²SCAN single point in VASP, and its Bader charges in critic2, 2 runs (156 atoms): 605 to 651 s each on 16 vCPUs (AMD EPYC).", "r²SCAN single points without a core hole and with each, in VASP, from a semilocal warm-up, 3 runs (156 atoms): 970 to 1,163 s each on 16 vCPUs (AMD EPYC).", "HSE06 single point without a core hole, in VASP, from a semilocal warm-up, 2 runs (156 atoms): 3,015 to 3,507 s each on 16 vCPUs (AMD EPYC).", "HSE06 single point with a core hole, in VASP, from a semilocal warm-up, 4 runs (156 atoms): 1,786 to 3,187 s each on 16 vCPUs (AMD EPYC, Intel Xeon).", "PBEsol single points without a core hole and with each, in VASP, from a semilocal warm-up, 3 runs (156 atoms): 486 to 967 s each on 16 vCPUs (AMD EPYC, Intel Xeon).", "PBEsol single point without a core hole, in VASP, from a semilocal warm-up (156 atoms): 181 s on 16 vCPUs (Intel Xeon)."]}